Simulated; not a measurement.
{"formula": "Y4BiS2", "space_group": "Cmcm", "property": "optical response and colour of a metal", "method": {"name": "r²SCAN+rVV10", "program": "dft", "known_error": "In our tests on 21 metals, its reflectance near 633 nm missed the measured one by 4 percentage points in the median, but by 19 to 28 in copper, TiN and AuAl₂, and in an earlier test by 38 in VN."}, "notes": ["The spectrum is that of independent particles, without local fields or spin–orbit coupling. The free electrons' damping isn't calculated, but taken as 0.1 eV. The transitions between bands are smeared by 0.1 eV, and their lifetimes, which would smooth peaks and dips, are left out.", "A reflectance is a flat surface's at normal incidence, and the colour is that of its mirror reflection in daylight. They and ε are means over polarisations. The film is free-standing and has that mean ε, and the sunlight is AM1.5G. The sphere is far smaller than the wavelength, and a value for a range is a mean over photon energy. The dip is the lowest clear local minimum from 390 to 750 nm, and its place is only rough.", "The lowest plasmon is taken as the first energy at which ε₁ rises through zero with an ε₂ under 2, or under 5 if that zero is sharp. The strongest peak of energy loss can lie far higher. Over 8 eV ε₁ often grazes zero, so the plasmon can be many eV wide, and another zero could have counted. Its energy hasn't been tested against measurement."], "structure": {"cell": {"a": 4.073, "b": 12.892, "c": 13.323}, "sites": [["Y", "4a", 0, 0, 0], ["Y", "4c", 0, 0.4305, 0.25], ["Y", "8f", 0, 0.263, 0.6136], ["Bi", "4c", 0, 0.1108, 0.25], ["S", "8f", 0, 0.3682, 0.059]], "relaxed_in": "r²SCAN+rVV10", "starting_structure": "a calculated one from the Alexandria database"}, "values": {"unscreened_plasma_energy_of_free_electrons_eV": 2.19, "least_unscreened_plasma_energy_over_polarisations_eV": 1.84, "polarisation_of_plasmon_and_onset": "along a", "lowest_plasmon_eV": 14.09, "interband_onset_eV": null, "reflectance_percent": {"450 nm": 32, "550 nm": 39, "633 nm": 47, "650 nm": 47}, "permittivity_at_633_nm": {"ε1": -0.84, "ε2": 11}, "dip_in_reflectance": {"wavelength_nm": 440, "reflectance_percent": 30}, "interband_ε2": {"0.5 eV": 49, "0.75 eV": 48, "1 eV": 29, "1.25 eV": 18, "1.5 eV": 14, "2 eV": 11, "3 eV": 7.0, "5 eV": 6.5}, "plasmonic_quality_−ε1/ε2_at_633_nm": 0.07, "colour_CIELAB": {"L*": 70, "a*": 3, "b*": 10, "C*": 10}, "sunlight_absorbed_by_an_opaque_piece_percent": 51, "daylight_through_a_10_nm_film_percent": 43, "width_of_hyperbolic_range_eV": 0.0, "absorption_of_a_small_sphere_in_water_um2_per_um3": {"400 to 700 nm": 23, "700 to 1350 nm": 8.1}, "mean_interband_ε2_from_800_to_2500_nm": 31}, "ground_state": {"method": "r²SCAN+rVV10", "program": "dft", "energy_above_hull_meV_per_atom": 4, "magnetic_order": "none"}, "notes_on_the_results": {"notes": ["The free electrons' plasma energy is 2.19 eV (2.6 along a, 2.1 along b and 1.8 along c). The plasmon is given for light polarised along a, where the crystal conducts best. That polarisation's ε₁ first rises through zero at 0.35 eV, but with an ε₂ of 61 that is too damped to count as a plasmon. The lowest zero that is sharp, or has little loss, is the plasmon at 14.09 eV.", "Up to 8 eV, the mean ε₂ of the transitions between bands has a local peak of 8.9 at 3.4 eV. For light polarised along a, the ε₂ of the transitions between bands is already over 1 at 0.3 eV, the lowest energy that is looked at, so no onset is given. A clear window, in which it stays under 1 just above the plasmon, is looked for only where the plasmon lies under 5 eV.", "At 633 nm, by axis, ε is −2.1 + 10i along a, −2.3 + 11i along b and 1.9 + 12i along c. Depending on the polarisation, it reflects 47% along a, 49% along b and 43% along c, a contrast of 6 points.", "The absorption of a small sphere of it in water has no strong, clear peak between 0.5 and 5 eV, but rises to 58 μm² per μm³ by 5 eV. The sphere's plasmon needs ε₁ near −3.5 and a small ε₂.", "From 4.76 eV to 6.51 eV, ε₁ is negative for one polarisation and positive for another, and that is the widest of several such stretches. But to count as hyperbolic it has to be larger in size than ε₂ in both, and no such range is 0.05 eV wide. Within that stretch it comes nearest at 5.64 eV, where ε is 2.4 + 6.8i along a, 0.10 + 4.6i along b and −1.4 + 5.7i along c."]}, "run_times": {"this_property": ["r²SCAN+rVV10 single point with independent-particle optics (14 atoms, 192 k-points, 209 bands, k·p interpolation between the k-points): 63 s on 16 vCPUs (AMD EPYC)."]}}